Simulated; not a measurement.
{"formula": "Am2O3", "space_group": "P-3m1", "property": "band gap", "method": {"name": "HSE06, without phonons or spin–orbit coupling", "program": "our DFT code", "known_error": "We have no test on such magnets, and in our tests on four magnetic dioxides of actinides HSE06 missed the measured gap by 0.3 eV on average."}, "notes": ["Whether the gap is direct is judged in the zone of the magnetic cell, which is twice as large as the crystal's primitive cell and folds its bands.", "With americium this gap may depend on the code: in our one test, of its diiodide, VASP's was 0.4 eV narrower than our DFT code's.", "HSE06 with spin–orbit coupling isn't set up here for magnets.", "Spin–orbit coupling, which is left out, splits a partly filled f shell, and may change this gap markedly.", "The remaining notes are on the crystal's structure and ground state.", "Nearly all the compounds of Am from which the hull is built are copies of like elements' compounds, so a missing competing phase is likelier than usual.", "A partly filled 5f shell has several states in r²SCAN, and a calculation can end in one that is up to 0.1 eV per atom above the lowest, with another gap and another ranking of the magnetic orders. In our tests against measurement, r²SCAN bound trivalent americium too weakly, by about 0.8 eV for each Am atom, and tetravalent by 0.4. So it can make americium divalent where it really isn't.", "The ground state's moments on americium are the spins alone, without the orbital moments that spin–orbit coupling brings. In trivalent americium, the usual kind, the orbital moment cancels the spin, so americium may really have no moment.", "r²SCAN puts the filled 5f levels of americium too high and the empty ones too low, so the real gap may be much wider than r²SCAN's, as it was by 1.5 to 2 eV in our tests of three dioxides.", "r²SCAN can choose the wrong magnetic order, or give one to a crystal that really has none."], "caution": "The crystal's structure or ground state is in some doubt; see the notes after the results.", "structure": {"cell": {"a": 3.828, "c": 5.821}, "sites": [["Am", "2d", "1/3", "2/3", 0.2408], ["O", "1a", 0, 0, 0], ["O", "2d", "1/3", "2/3", 0.6487]], "relaxed_in": "r²SCAN", "starting_structure": "a guess, made by putting other elements into another crystal's structure, with its cell estimated from like compounds, by learned potentials and a fit to DFT's volumes"}, "values": {"band_gap_eV": 2.36, "gap_type": "indirect", "least_direct_gap_eV": 2.55, "band_gap_with_spin_orbit_eV": null}, "ground_state": {"method": "r²SCAN", "program": "our DFT code", "energy_above_hull_meV_per_atom": 26, "band_gap_eV": 0.05, "band_gap_with_spin_orbit_eV": 0.0, "magnetic_order": "antiferromagnetic"}, "notes_on_the_results": {"notes": ["The remaining notes are on the crystal's structure and ground state.", "The crystal's relaxation began in space group C2/m with 15 atoms in the primitive cell, and ended within 0.03 Å of the higher symmetry of space group P-3m1.", "The crystal lies 26 meV per atom above another structure of this formula, a measured one (COD 4124688) in space group Ia-3."]}, "run_times": {"this_property": ["Our DFT code, HSE06 single point with band energies, 2 runs (10 atoms, 60 k-points, bands at 4 k-points, spin-polarised): 24 to 51 min each on 16 vCPUs.", "Our DFT code, PBEsol+U single point, 2 runs (10 atoms, 30 k-points, spin-polarised): 11 to 17 s each on 4 vCPUs (Intel Xeon).", "Our DFT code, PBEsol+U search for the lowest filling of the orbitals (10 atoms, 30 k-points, spin-polarised, light settings): 87 s on 4 vCPUs (Intel Xeon).", "Together these used 20 vCPU-hours."]}}